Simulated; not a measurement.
{"material": "amorphous SiO₂/largely crystalline HfO₂ with an oxide layer of 75% Lu and 25% Sc", "family": "dipole layers between amorphous silica and largely crystalline hafnia", "design": {"dopant": "Sc", "codopant": "Lu", "share": 75}, "added_cations_1e14_per_cm2": {"Lu": 5.44, "Sc": 1.81}, "method": "Learned potentials made this structure. NEP89 quenched the two films, and PET-MAD relaxed them, and then, with every mass set to 25 u, melted the middle of the stack at 5000 K, held it at 3200 K for 4.5 ps, cooled it to 1400 K in 9 ps and then to 100 K, and relaxed it. r²SCAN at 500 eV (PAW, Γ point, dipole correction) then relaxed it for up to 12 steps, towards 0.12 eV/Å. Atoms tagged 0 stayed where the potentials put them, and those tagged 2 moved as one body. The undoped stacks' and crystalline oxides' values were calculated beforehand in the DFT code, with the same PAW files. A threshold shift is the vacuum step of a blank, which is the same stack with a layer of HfO₂, less this stack's.", "check_against_measurements": "This method missed its check: for six elements, differences between mean shifts were 0.32 V off, where 0.25 was allowed and predicting no change gives 0.44. That supports a large change's direction, and not its size. The other quantities are unchecked. No measured shift was compared for Lu. Measured with Sc alone, in other stacks: −0.05 V for a whole film of its oxide, with fixed charge taken out (Adachi et al., ECS Transactions 11(4), 157, 2007).", "limits": "There is no silicon channel, gate metal or fixed charge, and the layer was put at the interface by hand. The potentials have no explicit long-range electrostatics. PET-MAD's energies favour large dipoles more than r²SCAN's do, so it probably exaggerates differences between layers. The slab's free faces can set its gap. The melt's height is fixed by an assumed volume for each oxide, which the added thickness mostly repeats.", "note": "This is one small glass. Its step scatters from glass to glass by 0.6 to 1.2 V, depending on the layer, so only the mean of many is a prediction. A state's shares are as the DFT code divides it among the atoms, and another division would give other shares.", "zero_of_the_shifts": "The blank only adds HfO₂ to HfO₂, which should shift nothing, yet its vacuum step lies 0.26 ± 0.05 V from that of the stack with no layer, for an unknown cause. So the zero of these shifts is unsure by about that much, and those from the blank were mostly more negative than the measured ones. This layer's mean shift is negative from the blank and positive from the stack with no layer, so the calculation doesn't show which way it moves a threshold.", "threshold_shift_of_all_cells_V": {"mean": -0.256, "standard_error": 0.078, "cells": 124, "mean_from_the_stack_with_no_layer": 0.012}, "r2SCAN": {"vacuum_step_hafnia_less_silica_eV": -2.113, "slab_gap_eV": 4.111, "highest_filled_state_shares": {"Si": 0.02, "O": 0.92, "Hf": 0.0, "Sc": 0.0, "Lu": 0.05}, "lowest_empty_state_shares": {"Si": 0.0, "O": 0.39, "Hf": 0.59, "Sc": 0.02, "Lu": 0.0}, "threshold_shift_V": 1.262, "largest_force_left_eV_per_angstrom": 0.079, "dopants": {"Lu": {"effective_coordination_number": 5.07, "oxygen_bond_angstrom": 2.202, "share_of_its_oxygens_on_Si": 0.59, "share_of_its_oxygens_on_Hf": 0.59}, "Sc": {"effective_coordination_number": 4.41, "oxygen_bond_angstrom": 2.038, "share_of_its_oxygens_on_Si": 0.2, "share_of_its_oxygens_on_Hf": 0.8}}, "Si_O_Si_bridges": 39, "oxygens_on_one_Si": 18, "O_O_bonds": 0}, "structure_from_the_learned_potentials": {"cell_angstrom": [10.5, 10.5, 29.0], "elements": "Si O Si O O O O O O Si O O O O Si Si O Si O Si O O O O Si O Si Si O O Si O O Si Si Si O O O Si O Si O O O Si Si Si Si O O O O O O O O O O O Si Si O O Si O O Si O O O O O O O Hf Hf O O Hf O O O Hf O O Hf O Hf O O Hf O Hf O O Hf Hf O O Hf O O Hf O O O O Hf Hf Hf O O O O O Hf O Hf O O O O O O O O Hf Hf O O O Hf Hf Hf O O O O O O Hf Hf O Sc O Sc Lu O O O Lu O O O Lu O O O Lu Lu O O Lu", "tags": "00010100001101010001111001111001111101100101001000011001000111011110001111212111112121212121211111221211212122221112212222211211122122121222122211111111111111111111", "positions_angstrom": [[9.522, 5.212, 6.435], [1.116, 10.161, 7.646], [8.882, 2.516, 6.428], [1.501, 8.421, 9.621], [2.77, 6.05, 5.603], [6.988, 0.976, 13.149], [8.828, 3.955, 5.651], [6.67, 3.954, 9.001], [2.35, 8.626, 5.72], [1.227, 9.735, 6.056], [3.146, 5.149, 12.704], [1.818, 7.347, 15.647], [7.623, 1.512, 6.161], [4.14, 8.34, 10.011], [9.323, 7.994, 6.375], [3.46, 4.423, 9.188], [2.025, 3.406, 5.34], [4.542, 7.228, 8.886], [2.175, 1.933, 7.391], [2.805, 9.296, 9.969], [8.454, 0.709, 10.79], [0.744, 1.43, 9.708], [2.584, 9.887, 11.47], [5.944, 7.46, 8.067], [6.15, 8.318, 6.687], [7.817, 8.987, 12.535], [3.143, 6.685, 16.295], [10.473, 7.949, 9.389], [3.021, 0.14, 9.114], [8.635, 5.38, 7.803], [1.447, 2.0, 5.934], [6.808, 9.203, 10.22], [6.375, 2.26, 10.944], [9.763, 5.411, 11.125], [6.73, 4.509, 15.419], [2.039, 4.292, 11.94], [1.71, 0.561, 5.213], [4.306, 3.08, 9.485], [5.942, 7.312, 12.268], [3.375, 7.465, 6.171], [9.518, 6.581, 5.592], [7.618, 1.709, 11.852], [7.717, 8.217, 6.267], [4.385, 5.743, 9.488], [3.365, 7.484, 7.796], [2.111, 4.739, 6.316], [3.62, 9.709, 12.689], [8.258, 4.146, 8.778], [6.875, 0.624, 7.327], [3.033, 4.495, 7.612], [9.944, 7.774, 7.881], [8.89, 2.53, 12.371], [0.481, 4.746, 11.976], [5.924, 9.937, 6.78], [8.842, 2.826, 8.026], [9.494, 9.069, 10.025], [4.935, 7.755, 5.716], [0.576, 4.932, 6.815], [10.242, 9.147, 5.686], [10.378, 6.54, 10.135], [8.185, 9.961, 9.754], [5.841, 2.654, 9.46], [5.98, 1.523, 8.32], [9.072, 4.281, 10.159], [6.41, 8.783, 11.766], [8.726, 6.002, 12.139], [3.312, 5.136, 15.832], [1.67, 0.915, 8.543], [10.326, 1.927, 6.056], [8.086, 10.448, 8.173], [2.3, 4.293, 10.308], [5.171, 9.744, 12.266], [8.737, 3.155, 18.355], [2.85, 6.681, 17.908], [1.291, 4.807, 23.782], [1.85, 1.701, 14.484], [8.296, 6.252, 22.252], [1.532, 10.287, 15.944], [8.224, 6.384, 20.138], [9.947, 7.546, 19.624], [8.272, 4.24, 15.88], [7.397, 8.703, 15.147], [6.539, 2.416, 21.777], [10.0, 2.133, 19.6], [1.284, 2.364, 23.72], [10.069, 6.027, 18.222], [3.04, 3.66, 23.359], [1.418, 6.463, 20.132], [6.541, 3.666, 23.363], [5.838, 3.236, 14.976], [4.794, 10.058, 23.779], [2.818, 2.512, 19.656], [10.038, 7.659, 21.762], [1.432, 10.435, 17.987], [6.988, 7.152, 17.839], [0.907, 8.765, 18.922], [1.291, 8.87, 14.517], [4.728, 0.343, 17.983], [6.544, 10.386, 21.966], [8.297, 10.064, 23.777], [6.588, 2.422, 19.584], [3.044, 5.13, 21.967], [6.042, 9.492, 18.528], [6.799, 7.978, 19.638], [10.04, 10.386, 21.955], [3.318, 4.029, 18.464], [3.039, 2.409, 21.771], [0.992, 3.565, 19.533], [4.794, 1.001, 22.257], [10.044, 8.913, 23.345], [1.292, 0.998, 22.244], [10.033, 2.413, 21.765], [1.301, 1.048, 20.057], [8.237, 1.328, 20.168], [8.563, 8.908, 19.608], [8.292, 2.371, 23.728], [4.794, 6.249, 22.256], [10.313, 1.156, 17.851], [3.045, 8.912, 23.349], [6.554, 7.664, 21.77], [3.047, 7.658, 21.767], [3.046, 10.382, 21.959], [4.788, 4.81, 23.787], [9.963, 8.358, 14.218], [2.887, 1.414, 17.978], [1.293, 7.616, 23.715], [4.735, 1.447, 20.05], [4.35, 3.621, 16.74], [9.261, 2.479, 16.419], [8.304, 7.62, 23.727], [6.543, 5.137, 21.973], [3.298, 9.502, 18.644], [8.292, 1.005, 22.25], [1.293, 6.244, 22.248], [3.028, 7.781, 19.61], [4.787, 2.367, 23.733], [6.518, 4.265, 19.517], [4.799, 7.617, 23.725], [8.293, 4.815, 23.784], [10.043, 5.131, 21.963], [4.816, 7.083, 20.037], [6.549, 8.914, 23.355], [10.039, 3.66, 23.355], [1.295, 10.058, 23.77], [1.372, 5.246, 18.521], [3.096, 8.348, 13.435], [6.116, 8.44, 16.517], [8.628, 10.18, 14.158], [5.656, 2.16, 17.735], [0.49, 2.669, 15.505], [5.123, 10.293, 16.138], [4.507, 6.463, 13.592], [3.516, 2.285, 15.471], [5.989, 4.841, 16.85], [8.212, 1.112, 15.657], [8.052, 7.149, 13.648], [3.456, 0.457, 13.696], [4.489, 7.411, 15.745], [1.841, 2.752, 12.637], [5.37, 1.204, 14.572], [0.146, 1.628, 11.674], [0.524, 0.353, 13.482], [6.517, 5.742, 14.4], [7.855, 5.22, 18.196]]}, "structure_after_r2SCAN": {"cell_angstrom": [10.5, 10.5, 29.0], "elements": "Si O Si O O O O O O Si O O O O Si Si O Si O Si O O O O Si O Si Si O O Si O O Si Si Si O O O Si O Si O O O Si Si Si Si O O O O O O O O O O O Si Si O O Si O O Si O O O O O O O Hf Hf O O Hf O O O Hf O O Hf O Hf O O Hf O Hf O O Hf Hf O O Hf O O Hf O O O O Hf Hf Hf O O O O O Hf O Hf O O O O O O O O Hf Hf O O O Hf Hf Hf O O O O O O Hf Hf O Sc O Sc Lu O O O Lu O O O Lu O O O Lu Lu O O Lu", "tags": "00010100001101010001111001111001111101100101001000011001000111011110001111212111112121212121211111221211212122221112212222211211122122121222122211111111111111111111", "positions_angstrom": [[9.522, 5.212, 6.435], [1.116, 10.161, 7.646], [8.882, 2.516, 6.428], [1.477, 8.418, 9.626], [2.77, 6.05, 5.603], [6.91, 1.064, 13.135], [8.828, 3.955, 5.651], [6.67, 3.954, 9.001], [2.35, 8.626, 5.72], [1.227, 9.735, 6.056], [3.086, 5.255, 12.671], [1.698, 7.558, 15.637], [7.623, 1.512, 6.161], [4.122, 8.344, 10.01], [9.323, 7.994, 6.375], [3.448, 4.437, 9.182], [2.025, 3.406, 5.34], [4.542, 7.228, 8.886], [2.175, 1.933, 7.391], [2.783, 9.298, 9.958], [8.416, 0.782, 10.778], [0.734, 1.439, 9.694], [2.527, 9.93, 11.44], [5.944, 7.46, 8.067], [6.15, 8.318, 6.687], [7.739, 9.108, 12.518], [3.03, 6.91, 16.274], [10.439, 7.978, 9.395], [3.021, 0.137, 9.1], [8.635, 5.38, 7.803], [1.447, 2.0, 5.934], [6.753, 9.299, 10.21], [6.306, 2.289, 10.935], [9.701, 5.451, 11.139], [6.624, 4.665, 15.373], [2.003, 4.364, 11.919], [1.71, 0.561, 5.213], [4.278, 3.086, 9.465], [5.872, 7.425, 12.254], [3.375, 7.465, 6.171], [9.518, 6.581, 5.592], [7.556, 1.777, 11.836], [7.717, 8.217, 6.267], [4.389, 5.744, 9.487], [3.365, 7.484, 7.796], [2.111, 4.739, 6.316], [3.539, 9.797, 12.675], [8.258, 4.146, 8.778], [6.875, 0.624, 7.327], [3.033, 4.495, 7.612], [9.944, 7.774, 7.881], [8.804, 2.615, 12.374], [0.433, 4.777, 11.961], [5.924, 9.937, 6.78], [8.842, 2.826, 8.026], [9.463, 9.106, 10.028], [4.935, 7.755, 5.716], [0.576, 4.932, 6.815], [10.242, 9.147, 5.686], [10.31, 6.582, 10.158], [8.162, 10.009, 9.76], [5.812, 2.669, 9.437], [5.98, 1.523, 8.32], [9.046, 4.299, 10.173], [6.329, 8.894, 11.751], [8.679, 6.049, 12.171], [3.255, 5.387, 15.739], [1.67, 0.915, 8.543], [10.326, 1.927, 6.056], [8.086, 10.448, 8.173], [2.274, 4.334, 10.294], [5.093, 9.858, 12.261], [8.574, 3.39, 18.285], [2.694, 6.872, 17.882], [1.063, 5.089, 23.746], [1.738, 1.828, 14.474], [8.068, 6.534, 22.216], [1.386, 10.47, 15.903], [8.018, 6.626, 20.105], [9.736, 7.795, 19.584], [8.176, 4.428, 15.793], [7.322, 8.858, 15.133], [6.311, 2.698, 21.74], [9.795, 2.375, 19.549], [1.056, 2.646, 23.683], [9.866, 6.281, 18.173], [2.812, 3.941, 23.322], [1.2, 6.698, 20.091], [6.313, 3.948, 23.326], [5.725, 3.405, 14.914], [4.566, 10.34, 23.743], [2.607, 2.74, 19.599], [9.81, 7.941, 21.725], [1.246, 10.647, 17.928], [6.77, 7.372, 17.82], [0.717, 9.003, 18.912], [1.187, 9.04, 14.45], [4.534, 0.564, 17.93], [6.316, 10.668, 21.929], [8.069, 10.346, 23.74], [6.375, 2.658, 19.553], [2.816, 5.412, 21.931], [5.84, 9.744, 18.537], [6.58, 8.213, 19.6], [9.812, 10.667, 21.919], [3.099, 4.222, 18.358], [2.811, 2.691, 21.735], [0.786, 3.807, 19.486], [4.566, 1.283, 22.22], [9.816, 9.195, 23.309], [1.064, 1.28, 22.208], [9.804, 2.695, 21.729], [1.094, 1.298, 20.03], [8.029, 1.586, 20.138], [8.348, 9.14, 19.551], [8.064, 2.653, 23.692], [4.566, 6.531, 22.219], [10.138, 1.378, 17.813], [2.817, 9.194, 23.313], [6.326, 7.946, 21.734], [2.819, 7.94, 21.73], [2.818, 10.664, 21.922], [4.56, 5.092, 23.751], [9.878, 8.487, 14.193], [2.682, 1.615, 17.942], [1.065, 7.898, 23.678], [4.506, 1.696, 20.019], [4.204, 3.831, 16.674], [9.139, 2.668, 16.364], [8.075, 7.902, 23.691], [6.315, 5.419, 21.937], [3.106, 9.694, 18.551], [8.064, 1.287, 22.214], [1.065, 6.526, 22.212], [2.81, 8.011, 19.561], [4.559, 2.649, 23.696], [6.34, 4.494, 19.485], [4.571, 7.899, 23.689], [8.065, 5.096, 23.747], [9.814, 5.413, 21.926], [4.591, 7.314, 20.026], [6.321, 9.196, 23.319], [9.811, 3.942, 23.318], [1.067, 10.34, 23.733], [1.16, 5.479, 18.47], [3.018, 8.437, 13.418], [6.0, 8.694, 16.484], [8.541, 10.328, 14.145], [5.452, 2.386, 17.707], [0.378, 2.827, 15.458], [5.014, 10.518, 16.109], [4.398, 6.59, 13.596], [3.4, 2.458, 15.424], [5.888, 5.0, 16.804], [8.098, 1.287, 15.632], [7.966, 7.268, 13.625], [3.329, 0.533, 13.692], [4.373, 7.66, 15.765], [1.828, 2.836, 12.623], [5.248, 1.372, 14.503], [0.082, 1.774, 11.627], [0.418, 0.482, 13.441], [6.401, 5.91, 14.379], [7.682, 5.451, 18.165]]}, "run_times": ["melt and quench of 2 cells with the learned potential PET-MAD, 64 runs (164 atoms): 2,024 to 5,140 s each on 4 vCPUs (AMD EPYC, Intel Xeon).", "r²SCAN relaxation, 128 runs (164 atoms): 130 to 1,020 s each on 16 vCPUs (AMD EPYC, Intel Xeon).", "HSE06 single point, 4 runs (164 atoms): 425 to 596 s each on 16 vCPUs (AMD EPYC)."]}